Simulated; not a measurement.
{"formula": "LaAg2", "space_group": "Imma", "property": "Raman spectrum", "method": {"name": "harmonic modes at Γ, from force constants by perturbation theory in r²SCAN", "program": "The DFT code, with our own scripts for the modes and their symmetries", "known_error": "In our tests on 8 metals, half of 23 measured Raman lines were met within 2.1%, but three were 13 to 15% off."}, "notes": ["The lines' areas aren't calculated.", "The k-points can move a metal's low modes far: in our tests a denser mesh raised one by half in one metal, and made a large imaginary one real in another."], "caution": "Some of these results are doubtful; see the notes after them.", "values": {"lines_allowed_by_symmetry": 9, "strongest_line_cm-1": null, "strongest_line_percent_of_area": null, "strongest_line_efficiency_1e-9_per_cm_per_sr": null, "total_efficiency_1e-9_per_cm_per_sr": null, "lines": [{"frequency_cm-1": 43, "symmetry": "Ag", "kinetic_energy_and_motion": "Ag 58%, La 42%"}, {"frequency_cm-1": 65, "symmetry": "B1g", "kinetic_energy_and_motion": "Ag 100%"}, {"frequency_cm-1": 67, "symmetry": "B3g", "kinetic_energy_and_motion": "Ag 97%"}, {"frequency_cm-1": 77, "symmetry": "B2g", "kinetic_energy_and_motion": "La 99%"}, {"frequency_cm-1": 91, "symmetry": "B3g", "kinetic_energy_and_motion": "La 70%, Ag 30%"}, {"frequency_cm-1": 105, "symmetry": "Ag", "kinetic_energy_and_motion": "La 58%, Ag 42%"}, {"frequency_cm-1": 136, "symmetry": "B3g", "kinetic_energy_and_motion": "Ag 73%, La 27%"}, {"frequency_cm-1": 142, "symmetry": "Ag", "kinetic_energy_and_motion": "Ag 100%"}, {"frequency_cm-1": 147, "symmetry": "B2g", "kinetic_energy_and_motion": "Ag 99%"}], "optical_modes_by_where_symmetry_allows_them": {"Raman": "3Ag + B1g + 2B2g + 3B3g", "infrared": "2B1u + 2B2u + B3u", "neither Raman nor infrared": "Au"}}, "structure": {"cell": {"a": 4.805, "b": 7.388, "c": 8.253}, "sites": [["La", "4e", 0, 0.25, 0.0338], ["Ag", "8h", 0, 0.0414, 0.6653]], "relaxed_in": "r²SCAN", "starting_structure": "a calculated one from the Materials Project"}, "ground_state": {"method": "r²SCAN", "program": "dft", "energy_above_hull_meV_per_atom": 0, "magnetic_order": "none"}, "notes_on_the_results": {"notes": ["In r²SCAN the crystal has no gap, so any laser would be in resonance.", "A separate calculation of its harmonic spectrum, by frozen waves, found no imaginary mode at its own wavevectors.", "The remaining notes are on the crystal's structure and ground state.", "Learned potentials relaxed some other structures of this formula and put them higher, and DFT didn't calculate them, so one may still be lower."]}, "run_times": {"this_property": ["r²SCAN DFPT Γ-point phonons with their ground state (6 atoms, 576 k-points): 6.4 min on 16 vCPUs (AMD EPYC)."]}}